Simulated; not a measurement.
{"material": "Pd(001) on YOF(0001) (rhombohedral oxyfluoride structure)", "family": "metal films on oxides and halides", "design": {"metal": "Pd(001)", "substrate": "YOF(0001)"}, "interface": "Pd(001) on YOF(0001) (rhombohedral oxyfluoride structure)", "metal_structure": "fcc", "model": "A clean film on a clean face, at 0 K. It is strained to a common cell with at least six of its atoms to a layer, and never to a smaller one or a multiple of that, even where the two lattices match, so it usually meets the face at many different sites. The work of adhesion is the work to part them, or twice the metal's surface energy if that is less. The contact angle follows from it by the Young–Dupré equation.", "method": "r²SCAN+rVV10 with PAW at 450 eV, in the DFT code. The learned potential PET-MAD searched for the face's reconstruction and the film's placing, and DFT relaxed the lowest that it found, with the ceramic's lower half held and the film's outer layers rigid. There is no dipole correction. Each material's crystal and surface energy, and an insulator's band edges, were calculated once beforehand, and aren't among this design's timed runs.", "check_against_measurements": {"summary": "The work of adhesion was compared with published wetting, mostly read at second hand (Harding 1970, Ogino 1973, Li 1992, Gladkikh 2015, and others). Nearly all is of liquid drops, whose works were divided by 0.78, the median ratio of the liquids' measured tensions to the calculated surface energies. On 46 pairs, changes were 0.73 J/m² off, against 0.84 for predicting none, but changes of substrate alone were no better than predicting none, and Fe, Co and Ni on silica came out about 1 J/m² too low. So the least change is supported only for a change of metal. A single contact angle, fitted to all pairs, does better, at 0.60. Pairs that reacted in the laboratory were left out, though some are allowed here, such as Ti on MgO. The angle was not scored, and the height and the barrier are unchecked. Three pairs that were found later, on Y₂O₃ and BaTiO₃, were missed by 0.4 to 0.6 J/m², and leave those figures nearly as they are. Only 16 of the listed crystals were compared, so the rest are unchecked, as are films of Sb, Bi and compounds.", "properties": {"work of adhesion": {"bar": "missed, with an error in a change of 0.73 J/m² where at most 0.45 was allowed, and 73% of signs right where 80% were needed", "least_change_taken_as_resolved": "0.8 J/m²"}}, "failed": {"a work of adhesion's change between two substrates": "an error in a change of 0.68 J/m², against a bar of 0.45 and 0.60 for predicting no change"}}, "known_limit": "The work to part is the strained film's, while the metal's surface energy is the unstrained one. The contact angle, the cap on the work of adhesion and any interface energy therefore mix the two, and may be biased where the strain changes the film's area by over 5%, as it does in this cell. The size of that bias wasn't calculated.", "work_of_adhesion_J_per_m2": 0.61, "work_to_part_J_per_m2": 0.61, "work_to_part_before_sides_relax_J_per_m2": 0.62, "work_to_part_by_PET_MAD_J_per_m2": 0.32, "given_back_as_sides_relax_J_per_m2": {"film": 0.01, "ceramic": 0.01}, "contact_angle_degrees": 135, "metal_surface_energy_J_per_m2": 2.1, "ceramic_surface_energy_mean_of_both_faces_J_per_m2": 0.68, "first_layer_above_highest_ceramic_atom_angstrom": 2.29, "first_layer_to_nearest_ceramic_atom": {"Pd–F": {"least_angstrom": 2.36, "mean_angstrom": 2.7, "film_atoms": 15, "film_atoms_near_the_least": 7, "near_means_within_angstrom": 0.35}, "Pd–Y": {"least_angstrom": 3.38, "mean_angstrom": 3.62, "film_atoms": 15, "film_atoms_near_the_least": 10, "near_means_within_angstrom": 0.35}, "Pd–O": {"least_angstrom": 3.93, "mean_angstrom": 4.15, "film_atoms": 15, "film_atoms_near_the_least": 13, "near_means_within_angstrom": 0.35}}, "in_the_top_angstrom_of_a_cell_of_the_bare_face": "1 F", "area_angstrom2": 124.1, "film_principal_strains": [0.0657, 0.0255], "angle_as_laid_between_film_shortest_in_plane_bond_and_face_shortest_repeat_degrees": 4.3, "k_mesh": [4, 2, 1], "electron_barrier_with_HSE06_edges_eV": 3.59, "ceramic_HSE06_gap_on_its_mesh_eV": 6.66, "barrier_range_over_the_middle_atoms_eV": 0.11, "barrier_definition": "The bulk's HSE06 conduction edge, lined up on the electrostatic potential at the slab's middle atoms, less the slab's r²SCAN+rVV10 Fermi level. The range is the span of those atoms' line-ups. That span is between single sites of a thin, relaxed slab, and isn't the mean's error. In 173 test designs the innermost atoms alone moved the mean by at most about 0.25 eV.", "bulk_HSE06_and_r2SCAN_edges_seconds_on_16_CPUs": 13, "crystals": ["YOF is indexed in R-3m, with a = 3.786 Å, c = 18.834 Å, as DFT relaxed it. It started from the Crystallography Open Database's entry 2106385, which PET-MAD relaxed first."], "structure_relaxed_by_PET_MAD": {"cell_angstrom": [[5.679, 3.279, 0.0], [-9.465, 16.394, 0.0], [0.0, 0.0, 30.136]], "elements": ["F", "F", "F", "F", "F", "F", "F", "F", "F", "F", "Y", "Y", "Y", "Y", "Y", "Y", "Y", "Y", "Y", "Y", "O", "O", "O", "O", "O", "O", "O", "O", "O", "O", "O", "O", "O", "O", "O", "O", "O", "O", "O", "O", "Y", "Y", "Y", "Y", "Y", "Y", "Y", "Y", "Y", "Y", "F", "F", "F", "F", "F", "F", "F", "F", "F", "F", "F", "F", "F", "F", "F", "F", "F", "F", "F", "F", "Y", "Y", "Y", "Y", "Y", "Y", "Y", "Y", "Y", "Y", "O", "O", "O", "O", "O", "O", "O", "O", "O", "O", "O", "O", "O", "O", "O", "O", "O", "O", "O", "O", "Y", "Y", "Y", "Y", "Y", "Y", "Y", "Y", "Y", "Y", "F", "F", "F", "F", "F", "F", "F", "F", "F", "F", "Pd", "Pd", "Pd", "Pd", "Pd", "Pd", "Pd", "Pd", "Pd", "Pd", "Pd", "Pd", "Pd", "Pd", "Pd", "Pd", "Pd", "Pd", "Pd", "Pd", "Pd", "Pd", "Pd", "Pd", "Pd", "Pd", "Pd", "Pd", "Pd", "Pd", "Pd", "Pd", "Pd", "Pd", "Pd", "Pd", "Pd", "Pd", "Pd", "Pd", "Pd", "Pd", "Pd", "Pd", "Pd", "Pd", "Pd", "Pd", "Pd", "Pd", "Pd", "Pd", "Pd", "Pd", "Pd", "Pd", "Pd", "Pd", "Pd", "Pd"], "positions_angstrom": [[-1.894, 16.393, 5.5], [-5.68, 16.393, 5.5], [-0.001, 13.114, 5.5], [-3.787, 13.114, 5.5], [1.892, 9.835, 5.5], [-1.894, 9.835, 5.5], [3.785, 6.556, 5.5], [-0.001, 6.556, 5.5], [-3.787, 19.671, 5.5], [1.892, 3.278, 5.5], [-5.68, 14.207, 6.562], [-3.786, 17.486, 6.562], [-3.786, 10.928, 6.562], [-1.894, 14.207, 6.562], [-1.894, 7.649, 6.562], [-0.0, 10.928, 6.562], [-0.0, 4.37, 6.562], [1.892, 7.649, 6.562], [-7.572, 17.486, 6.562], [3.786, 4.37, 6.562], [-3.787, 15.3, 7.126], [-7.573, 15.3, 7.126], [-1.894, 12.021, 7.126], [-5.68, 12.021, 7.126], [-0.001, 8.742, 7.126], [-3.787, 8.742, 7.126], [1.892, 5.464, 7.126], [-1.894, 5.464, 7.126], [-5.68, 18.579, 7.126], [-0.001, 2.185, 7.126], [-5.679, 14.207, 8.813], [-3.786, 17.486, 8.813], [-3.786, 10.928, 8.813], [-1.893, 14.207, 8.813], [-1.893, 7.65, 8.813], [-0.0, 10.928, 8.813], [-0.0, 4.371, 8.813], [1.893, 7.65, 8.813], [-7.572, 17.486, 8.813], [3.786, 4.371, 8.813], [-3.786, 15.3, 9.375], [-7.572, 15.3, 9.375], [-1.893, 12.021, 9.375], [-5.679, 12.021, 9.375], [-0.0, 8.743, 9.375], [-3.786, 8.743, 9.375], [1.893, 5.464, 9.375], [-1.893, 5.464, 9.375], [-5.679, 18.579, 9.375], [-0.0, 2.185, 9.375], [-7.572, 13.115, 10.426], [-5.679, 16.394, 10.426], [-5.679, 9.836, 10.426], [-3.786, 13.115, 10.426], [-3.786, 6.558, 10.426], [-1.893, 9.836, 10.426], [-1.893, 3.279, 10.426], [-0.0, 6.558, 10.426], [0.0, 0.0, 10.426], [1.893, 3.279, 10.426], [-3.788, 15.302, 11.829], [-7.575, 15.304, 11.829], [-1.894, 12.019, 11.832], [-5.681, 12.021, 11.828], [0.002, 8.743, 11.836], [-3.786, 8.74, 11.835], [1.892, 5.47, 11.835], [-1.891, 5.466, 11.836], [3.784, 2.19, 11.828], [-0.001, 2.192, 11.832], [-1.898, 16.391, 12.862], [-5.684, 16.395, 12.86], [-0.005, 13.109, 12.867], [-3.788, 13.112, 12.862], [1.896, 9.838, 12.88], [-1.895, 9.83, 12.875], [3.785, 6.563, 12.877], [0.002, 6.562, 12.88], [-3.79, 19.679, 12.862], [1.89, 3.288, 12.869], [-5.684, 14.206, 13.431], [-3.792, 17.49, 13.435], [-3.793, 10.927, 13.438], [-1.895, 14.206, 13.436], [-1.888, 7.647, 13.454], [-0.005, 10.924, 13.448], [-0.001, 4.375, 13.452], [1.897, 7.655, 13.456], [-7.574, 17.493, 13.436], [3.785, 4.374, 13.441], [-1.9, 16.394, 15.137], [-5.684, 16.392, 15.135], [-0.01, 13.113, 15.147], [-3.79, 13.118, 15.135], [1.894, 9.847, 15.158], [-1.907, 9.835, 15.152], [3.791, 6.551, 15.156], [0.011, 6.558, 15.16], [-3.784, 19.677, 15.14], [1.898, 3.284, 15.149], [-5.687, 14.202, 15.682], [-3.797, 17.491, 15.683], [-3.799, 10.932, 15.691], [-1.895, 14.205, 15.695], [-1.886, 7.648, 15.726], [-0.01, 10.923, 15.709], [-0.002, 4.377, 15.713], [1.897, 7.66, 15.722], [-7.57, 17.495, 15.687], [3.79, 4.372, 15.702], [-3.795, 15.297, 16.757], [-7.574, 15.307, 16.766], [-1.916, 12.024, 16.795], [-5.682, 12.033, 16.792], [-0.005, 8.753, 16.787], [-3.811, 8.757, 16.811], [1.9, 5.46, 16.817], [-1.887, 5.458, 16.784], [-5.666, 18.566, 16.795], [0.02, 2.181, 16.804], [-2.728, 21.996, 19.058], [-4.365, 19.581, 19.094], [-0.348, 20.45, 19.083], [-5.143, 23.528, 19.091], [-1.081, 24.383, 19.06], [-5.898, 27.455, 19.133], [-7.551, 25.044, 19.108], [-3.516, 25.932, 19.091], [-8.332, 29.008, 19.047], [-4.262, 29.882, 19.099], [-9.068, 32.955, 19.087], [-10.741, 30.532, 19.123], [-6.696, 31.388, 19.062], [-11.461, 34.424, 19.047], [-7.416, 35.363, 19.056], [-0.747, 22.438, 20.877], [-2.377, 20.025, 20.888], [-4.015, 17.618, 20.898], [-3.13, 23.962, 20.891], [-4.773, 21.562, 20.885], [-3.886, 27.9, 20.897], [-5.532, 25.484, 20.898], [-7.175, 23.076, 20.893], [-6.296, 29.437, 20.893], [-7.932, 27.036, 20.896], [-7.056, 33.366, 20.895], [-8.678, 30.951, 20.88], [-10.327, 28.552, 20.888], [-9.446, 34.897, 20.89], [-11.092, 32.507, 20.897], [-2.758, 21.997, 22.69], [-4.399, 19.592, 22.69], [-0.361, 20.467, 22.69], [-5.156, 23.527, 22.69], [-1.118, 24.401, 22.69], [-5.914, 27.461, 22.69], [-7.554, 25.057, 22.69], [-3.516, 25.931, 22.69], [-8.311, 28.992, 22.69], [-4.273, 29.866, 22.69], [-9.068, 32.926, 22.69], [-10.709, 30.522, 22.69], [-6.671, 31.396, 22.69], [-11.466, 34.456, 22.69], [-7.428, 35.33, 22.69], [-0.739, 22.434, 24.636], [-2.38, 20.03, 24.636], [-4.02, 17.625, 24.636], [-3.137, 23.964, 24.636], [-4.778, 21.56, 24.636], [-3.894, 27.899, 24.636], [-5.535, 25.494, 24.636], [-7.176, 23.09, 24.636], [-6.292, 29.429, 24.636], [-7.933, 27.024, 24.636], [-7.049, 33.363, 24.636], [-8.69, 30.959, 24.636], [-10.33, 28.554, 24.636], [-9.447, 34.893, 24.636], [-11.088, 32.489, 24.636]]}, "structure_relaxed_by_DFT": {"cell_angstrom": [[5.679, 3.279, 0.0], [-9.465, 16.394, 0.0], [0.0, 0.0, 30.136]], "elements": ["F", "F", "F", "F", "F", "F", "F", "F", "F", "F", "Y", "Y", "Y", "Y", "Y", "Y", "Y", "Y", "Y", "Y", "O", "O", "O", "O", "O", "O", "O", "O", "O", "O", "O", "O", "O", "O", "O", "O", "O", "O", "O", "O", "Y", "Y", "Y", "Y", "Y", "Y", "Y", "Y", "Y", "Y", "F", "F", "F", "F", "F", "F", "F", "F", "F", "F", "F", "F", "F", "F", "F", "F", "F", "F", "F", "F", "Y", "Y", "Y", "Y", "Y", "Y", "Y", "Y", "Y", "Y", "O", "O", "O", "O", "O", "O", "O", "O", "O", "O", "O", "O", "O", "O", "O", "O", "O", "O", "O", "O", "Y", "Y", "Y", "Y", "Y", "Y", "Y", "Y", "Y", "Y", "F", "F", "F", "F", "F", "F", "F", "F", "F", "F", "Pd", "Pd", "Pd", "Pd", "Pd", "Pd", "Pd", "Pd", "Pd", "Pd", "Pd", "Pd", "Pd", "Pd", "Pd", "Pd", "Pd", "Pd", "Pd", "Pd", "Pd", "Pd", "Pd", "Pd", "Pd", "Pd", "Pd", "Pd", "Pd", "Pd", "Pd", "Pd", "Pd", "Pd", "Pd", "Pd", "Pd", "Pd", "Pd", "Pd", "Pd", "Pd", "Pd", "Pd", "Pd", "Pd", "Pd", "Pd", "Pd", "Pd", "Pd", "Pd", "Pd", "Pd", "Pd", "Pd", "Pd", "Pd", "Pd", "Pd"], "positions_angstrom": [[-1.894, 16.393, 5.5], [-5.68, 16.393, 5.5], [-0.001, 13.114, 5.5], [-3.787, 13.114, 5.5], [1.892, 9.835, 5.5], [-1.894, 9.835, 5.5], [3.785, 6.556, 5.5], [-0.001, 6.556, 5.5], [-3.787, 19.671, 5.5], [1.892, 3.278, 5.5], [-5.68, 14.207, 6.562], [-3.786, 17.486, 6.562], [-3.786, 10.928, 6.562], [-1.894, 14.207, 6.562], [-1.894, 7.649, 6.562], [-0.0, 10.928, 6.562], [-0.0, 4.37, 6.562], [1.892, 7.649, 6.562], [-7.572, 17.486, 6.562], [3.786, 4.37, 6.562], [-3.787, 15.3, 7.126], [-7.573, 15.3, 7.126], [-1.894, 12.021, 7.126], [-5.68, 12.021, 7.126], [-0.001, 8.742, 7.126], [-3.787, 8.742, 7.126], [1.892, 5.464, 7.126], [-1.894, 5.464, 7.126], [-5.68, 18.579, 7.126], [-0.001, 2.185, 7.126], [-5.679, 14.207, 8.813], [-3.786, 17.486, 8.813], [-3.786, 10.928, 8.813], [-1.893, 14.207, 8.813], [-1.893, 7.65, 8.813], [-0.0, 10.928, 8.813], [-0.0, 4.371, 8.813], [1.893, 7.65, 8.813], [-7.572, 17.486, 8.813], [3.786, 4.371, 8.813], [-3.786, 15.3, 9.375], [-7.572, 15.3, 9.375], [-1.893, 12.021, 9.375], [-5.679, 12.021, 9.375], [-0.0, 8.743, 9.375], [-3.786, 8.743, 9.375], [1.893, 5.464, 9.375], [-1.893, 5.464, 9.375], [-5.679, 18.579, 9.375], [-0.0, 2.185, 9.375], [-7.572, 13.115, 10.426], [-5.679, 16.394, 10.426], [-5.679, 9.836, 10.426], [-3.786, 13.115, 10.426], [-3.786, 6.558, 10.426], [-1.893, 9.836, 10.426], [-1.893, 3.279, 10.426], [0.0, 6.558, 10.426], [0.0, 0.0, 10.426], [1.893, 3.279, 10.426], [-3.787, 15.301, 11.794], [-7.573, 15.303, 11.793], [-1.893, 12.018, 11.796], [-5.68, 12.019, 11.792], [0.003, 8.742, 11.799], [-3.785, 8.739, 11.799], [1.894, 5.467, 11.799], [-1.89, 5.464, 11.799], [3.785, 2.188, 11.793], [0.001, 2.19, 11.796], [-1.895, 16.39, 12.834], [-5.682, 16.394, 12.833], [-0.001, 13.11, 12.841], [-3.786, 13.11, 12.836], [1.898, 9.837, 12.848], [-1.894, 9.832, 12.847], [3.788, 6.559, 12.847], [0.005, 6.561, 12.848], [-3.785, 19.678, 12.836], [1.896, 3.284, 12.842], [-5.682, 14.205, 13.395], [-3.789, 17.491, 13.398], [-3.79, 10.926, 13.405], [-1.893, 14.206, 13.401], [-1.886, 7.648, 13.414], [-0.002, 10.925, 13.411], [0.002, 4.373, 13.414], [1.899, 7.654, 13.416], [-7.57, 17.492, 13.403], [3.79, 4.372, 13.407], [-1.898, 16.392, 15.086], [-5.68, 16.389, 15.084], [-0.007, 13.114, 15.097], [-3.79, 13.115, 15.086], [1.898, 9.845, 15.102], [-1.903, 9.835, 15.101], [3.79, 6.546, 15.103], [0.011, 6.558, 15.104], [-3.781, 19.677, 15.092], [1.904, 3.283, 15.098], [-5.683, 14.2, 15.643], [-3.792, 17.49, 15.64], [-3.794, 10.931, 15.66], [-1.894, 14.205, 15.654], [-1.882, 7.647, 15.676], [-0.005, 10.923, 15.666], [0.001, 4.374, 15.664], [1.901, 7.658, 15.673], [-7.564, 17.493, 15.654], [3.794, 4.369, 15.667], [-3.792, 15.299, 16.655], [-7.572, 15.302, 16.664], [-1.917, 12.026, 16.688], [-5.685, 12.035, 16.687], [0.002, 8.76, 16.684], [-3.804, 8.752, 16.701], [1.893, 5.458, 16.711], [-1.885, 5.45, 16.677], [-5.654, 18.558, 16.686], [0.026, 2.189, 16.69], [-2.726, 21.994, 18.979], [-4.382, 19.592, 19.018], [-0.364, 20.45, 19.007], [-5.148, 23.525, 19.009], [-1.082, 24.374, 18.981], [-5.907, 27.45, 19.049], [-7.55, 25.048, 19.026], [-3.525, 25.944, 19.014], [-8.344, 29.011, 18.968], [-4.275, 29.874, 19.014], [-9.07, 32.946, 19.003], [-10.733, 30.524, 19.038], [-6.699, 31.38, 18.979], [-11.475, 34.413, 18.975], [-7.42, 35.357, 18.976], [-0.742, 22.437, 20.794], [-2.373, 20.024, 20.796], [-4.014, 17.612, 20.807], [-3.126, 23.959, 20.794], [-4.77, 21.558, 20.794], [-3.889, 27.898, 20.807], [-5.529, 25.483, 20.806], [-7.171, 23.077, 20.797], [-6.306, 29.437, 20.799], [-7.94, 27.033, 20.801], [-7.06, 33.363, 20.799], [-8.683, 30.948, 20.795], [-10.332, 28.55, 20.796], [-9.447, 34.89, 20.796], [-11.097, 32.502, 20.808], [-2.758, 21.995, 22.569], [-4.398, 19.59, 22.569], [-0.36, 20.464, 22.569], [-5.155, 23.525, 22.569], [-1.117, 24.399, 22.569], [-5.912, 27.459, 22.569], [-7.553, 25.055, 22.569], [-3.515, 25.929, 22.569], [-8.31, 28.989, 22.569], [-4.272, 29.864, 22.569], [-9.068, 32.924, 22.569], [-10.708, 30.519, 22.569], [-6.67, 31.394, 22.569], [-11.465, 34.454, 22.569], [-7.427, 35.328, 22.569], [-0.738, 22.432, 24.515], [-2.379, 20.027, 24.515], [-4.02, 17.623, 24.515], [-3.136, 23.962, 24.515], [-4.777, 21.557, 24.515], [-3.893, 27.896, 24.515], [-5.534, 25.492, 24.515], [-7.174, 23.088, 24.515], [-6.291, 29.426, 24.515], [-7.932, 27.022, 24.515], [-7.048, 33.361, 24.515], [-8.689, 30.957, 24.515], [-10.33, 28.552, 24.515], [-9.446, 34.891, 24.515], [-11.087, 32.487, 24.515]]}, "run_times": ["search of a film's placings with PET-MAD (180 atoms): 79 s on 16 vCPUs (AMD EPYC).", "r²SCAN+rVV10 relaxation of a slab, 5 runs (60 to 180 atoms): 43 to 874 s each on 16 vCPUs (AMD EPYC, Intel Xeon).", "r²SCAN+rVV10 levels of a slab (180 atoms): 183 s on 16 vCPUs (AMD EPYC)."]}